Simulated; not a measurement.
{"formula": "K2AgLaBr6", "space_group": "P2_1/c", "property": "spin–orbit splittings at the band edges", "method": {"name": "r²SCAN with spin–orbit coupling", "program": "dft", "known_error": "In our tests on 11 semiconductors with no atom heavier than tellurium, r²SCAN's split-off energies were typically 5% under the measured ones (in Carrier and Wei, arXiv:cond-mat/0403409), while its gaps are usually too narrow, and its spin splittings have had only one test against measurement (Sakano et al., arXiv:1205.3005)."}, "notes": ["The bands, and so the gap, were made self-consistent with spin–orbit coupling, with no atom moved.", "The crystal has an inversion, which with time reversal keeps every level twofold, so no band's spins are split.", "Coordinates of k are in the reciprocal axes of the conventional cell.", "The remaining notes are on the crystal's structure and ground state.", "r²SCAN+rVV10 puts Cu's and Ag's filled d levels too high, so such a compound's gap is typically 1 to 2 eV too narrow, and can close."], "structure": {"cell": {"a": 7.427, "b": 8.096, "c": 12.951, "beta": 122.87}, "sites": [["K", "4e", 0.2065, 0.0936, 0.7448], ["Ag", "2a", 0, 0, 0], ["La", "2d", 0.5, 0, 0.5], ["Br", "4e", 0.1196, 0.1905, 0.4421], ["Br", "4e", 0.2606, 0.6888, 0.442], ["Br", "4e", 0.3653, 0.032, 0.2426]], "relaxed_in": "r²SCAN+rVV10", "starting_structure": "a calculated one from the Alexandria database"}, "values": {"r²SCAN_gap_without_the_coupling_eV": 3.67, "r²SCAN_gap_with_the_coupling_eV": 3.57, "valence_top_at": "zone-boundary point k = (0, 0.5, 0.5)", "conduction_bottom_at": "near k = (0.33, 0.5, 0.17)", "valence_spin_splitting_meV": 0, "valence_spin_splitting_coefficient_α_eV_Å": 0, "conduction_spin_splitting_meV": 0, "conduction_spin_splitting_coefficient_α_eV_Å": 0}, "ground_state": {"method": "r²SCAN+rVV10", "program": "dft", "energy_above_hull_meV_per_atom": 52, "magnetic_order": "none"}, "notes_on_the_results": {"notes": ["Without the coupling, neither edge is a threefold level that lies clear of the other bands, so no split-off energy is given."]}, "run_times": {"this_property": ["r²SCAN single point (20 atoms, 18 k-points): 35 s on 4 vCPUs (Intel Xeon).", "r²SCAN single point (20 atoms, 60 k-points): 20 s on 16 vCPUs (Intel Xeon).", "r²SCAN single point with band energies, 3 runs (20 atoms, 18 k-points): from 14 s (bands at 16 k-points) to 37 s (bands at 59 k-points) on 16 vCPUs (Intel Xeon), summing to 84 s.", "r²SCAN single point with band energies (20 atoms, 18 k-points, bands at 7 k-points): 42 s on 4 vCPUs (Intel Xeon).", "r²SCAN+SOC single point with band energies (20 atoms, 18 k-points, with a search for the band edges over many further k-points): 32 s on 16 vCPUs (Intel Xeon).", "Together these used 41 vCPU-minutes."]}}